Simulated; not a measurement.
{"formula": "GeSi", "space_group": "Pmma", "property": "electronic permittivity and Born charges", "method": {"name": "HSE06 perturbation theory, with the ions held, on the structure from r²SCAN", "program": "dft", "known_error": "In our tests of HSE06 on 19 crystals without moments, the electronic permittivity was typically 2% from the measured one, and at worst 35% too low."}, "notes": ["The indices and the reflectance, at normal incidence, hold well below the gap and above the vibrations, and the polarisability is by Clausius and Mossotti's relation. A single permittivity is a mean over directions, and the single index and the reflectance follow from the mean electronic permittivity. The principal indices are listed lowest first, and the birefringence is their spread.", "Tensors have x along a and y in the plane of a and b, and a Born tensor is that of the atom at its site's listed position, with a row for each direction of the field.", "The structure's stability wasn't tested in HSE06."], "caution": "Some of these results are doubtful; see the notes after them.", "values": {"electronic_permittivity": 12.6, "refractive_index": 3.55, "principal_refractive_indices": [3.551, 3.555, 3.558], "birefringence": 0.007, "reflectance_below_the_gap": 0.315, "electronic_polarisability_Å3_per_formula_unit": 8.11, "electronic_permittivity_tensor": [[12.7, 0, 0], [0, 12.6, 0], [0, 0, 12.6]], "born_charges_e": [{"site": "Ge", "mean": 0.07, "tensor": [[0.11, 0, 0], [0, -0.01, 0], [0, 0, 0.1]]}, {"site": "Si", "mean": -0.07, "tensor": [[-0.11, 0, 0], [0, 0.01, 0], [0, 0, -0.1]]}]}, "structure": {"cell": {"a": 3.922, "b": 3.927, "c": 5.549}, "sites": [["Ge", "2e", 0.25, 0, 0.1306], ["Si", "2f", 0.25, 0.5, 0.38]], "relaxed_in": "r²SCAN", "starting_structure": "a calculated one from the Alexandria database"}, "ground_state": {"method": "r²SCAN", "program": "dft", "energy_above_hull_meV_per_atom": 10, "magnetic_order": "none"}, "notes_on_the_results": {"notes": ["The DFT code puts the error of ε∞ from its k-points at 0.24, or 1.9% of its mean, which is within the 5% that we allow.", "Where the gap without exact exchange is narrow or closed, as it is here, HSE06's electronic permittivity can be far off.", "The remaining notes are on the crystal's structure and ground state.", "At its size, the gap in r²SCAN is typically 20 to 40% too narrow, by our tests, and can be under half the real one."]}, "run_times": {"this_property": ["HSE06 single point (4 atoms, 96 k-points): 9 s on 16 vCPUs (AMD EPYC).", "HSE06 DFPT permittivity and Born charges with their ground state (4 atoms, 96 k-points, 1,440-point k-mesh for the field's response in a reduced basis, 3×3×3 k-mesh for the exact exchange in that response): 7.9 min on 16 vCPUs (AMD EPYC).", "Together these used 2.1 vCPU-hours."]}}